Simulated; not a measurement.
{"formula": "KCu4AsS4", "space_group": "P2_1", "property": "point defect", "of": {"defect": "Co on As's site"}, "method": {"name": "HSE06 supercell at one k-point, with the atoms held where r²SCAN left them after a search in PBEsol, and corrected for its size", "program": "VASP 6.6.1, with our DFT code for the band gap and the permittivities, and pydefect 0.10.1 for the correction", "known_error": "Twelve levels of V to Ni in five semiconductors, none an oxide or halide, lay 0.2 eV too near the valence band on average and up to 0.75."}, "notes": ["Charges from +2 to −2 were calculated, in a supercell of 80 atoms whose images lie 12.1 Å apart. There, at one mean-value k-point, away from Γ, VASP relaxed 28 defect structures with PBEsol, and then, with r²SCAN, the best at each charge that the defect held. A relaxation stops, often at its first step in the second functional, once it is predicted to gain under 4 meV more in the first or 8 meV in the second, and that gain is counted. One that runs out of steps may have up to 50 meV left. The size correction (after Kumagai and Oba) uses a static permittivity of 9.0 to 13.6 by axis.", "VASP then ran HSE06 on four of the defect's structures and on the perfect cell, with the atoms held. Those are the states that were stable in r²SCAN or might become so, with any other spin that lay lowest in PBEsol but that neither of the two could hold, and the hybrid hasn't tested any other charge. The valence-band top is the perfect cell's highest level, moved by r²SCAN's step from its k-point to the true top, and the gap of 2.2 eV is HSE06's by our DFT code.", "An electron that might trap itself beside it wasn't sought. Only the nearest neighbours are listed, so longer bonds may be left out.", "The remaining notes are on the crystal's structure and ground state.", "r²SCAN puts Cu's and Ag's filled d levels too high, so such a compound's gap is typically 0.6 to 1.1 eV too narrow, and can close."], "caution": "Some of these results are doubtful; see the notes after them.", "structure": {"cell": {"a": 6.498, "b": 6.388, "c": 9.571, "beta": 102.97}, "sites": [["K", "2a", 0.1749, 0, 0.1363], ["Cu", "2a", 0.1347, 0.4907, 0.3889], ["Cu", "2a", 0.2065, 0.143, 0.5462], ["Cu", "2a", 0.4242, 0.1156, 0.8739], ["Cu", "2a", 0.48, 0.8543, 0.514], ["As", "2a", 0.3014, 0.6392, 0.7474], ["S", "2a", 0.0375, 0.4421, 0.6017], ["S", "2a", 0.1138, 0.9059, 0.8082], ["S", "2a", 0.3438, 0.4379, 0.9481], ["S", "2a", 0.4391, 0.622, 0.341]], "relaxed_in": "r²SCAN", "starting_structure": "a measured one from the Crystallography Open Database"}, "values": {"host_band_gap_eV": 2.25, "stable_charges": [0, -1, -2], "transition_levels": [{"charges": "0/-1", "above_valence_band_eV": 0.54, "below_conduction_band_eV": 1.71}, {"charges": "-1/-2", "above_valence_band_eV": 2.22, "below_conduction_band_eV": 0.03}]}, "ground_state": {"method": "r²SCAN", "program": "our DFT code", "energy_above_hull_meV_per_atom": 21, "magnetic_order": "none"}, "notes_on_the_results": {"notes": ["As the Fermi level rises through the gap, the defect's charge goes from 0 to −1, then −2. (0/−1) lies 0.54 eV above the valence-band top and 1.71 eV below the conduction-band bottom. (−1/−2) lies 2.22 eV above the valence-band top and 0.03 eV below the conduction-band bottom. No positive state was found to be stable in the gap (though the crossing (+1/0) lies only 0.09 eV inside the valence band).", "Counting from the valence-band top, the study from r²SCAN's energies, in the same gap, has (0/−1) at 1.15 eV; (−1/−2) at 2.05 eV.", "At a charge of 0, with four unpaired electrons and 71% of the atoms' spin on one Co, it has 3 S at 2.14 to 2.20 Å, where As had 3 S at 2.25 to 2.32 Å, and lies 0.6 Å off the site. At a charge of −1, with three unpaired electrons and 88% of the atoms' spin on one Co, it has 3 S at 2.18 to 2.24 Å, where As had 3 S at 2.25 to 2.32 Å, and lies 0.7 Å off the site. At a charge of −2, with two unpaired electrons and 88% of the atoms' spin on one Co, it has 3 S at 2.24 to 2.27 Å and 1 Cu at 2.65 Å, where As had 3 S at 2.25 to 2.32 Å, and lies 0.3 Å off the site.", "Where Co has a partly filled d or f shell, its levels are less sure, since its structures and spins come from semilocal functionals, and a hybrid too can misplace such a shell. That near the conduction-band bottom, and at so high a charge, (−1/−2) may not lie in the gap at all, given the error of the correction for the cell's size.", "In r²SCAN another spin lay about as low at a charge of 0. The hybrid may not have been run with that spin, so such a charge may be more stable than it seems here."]}, "run_times": {"this_property": ["Our DFT code, r²SCAN single point (20 atoms, 24 k-points): 24 s on 4 vCPUs (AMD EPYC).", "Our DFT code, HSE06 single point with band energies (20 atoms, 48 k-points, bands at 4 k-points): 4.7 min on 32 vCPUs (AMD EPYC).", "Our DFT code, r²SCAN single point with band energies (20 atoms, 48 k-points, bands at 4 k-points): 16 s on 4 vCPUs (AMD EPYC).", "Our DFT code, r²SCAN DFPT Γ-point phonons, permittivity and Born charges with their ground state (20 atoms, 60 k-points, further k-points of its own for the field's response): 3.3 min on 16 vCPUs (AMD EPYC).", "pydefect, finite-size charge corrections, 30 runs: 2 to 3 s each on 4 vCPUs, summing to 75 s.", "Its runs, timed or not, include those on the perfect crystal, and the semilocal search for the defect's structures."]}}